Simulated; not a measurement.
{"material": "TaCo₂ on Si(110)", "family": "metallic compounds on silicon and germanium", "design": {"semiconductor": "Si", "face": "(110)", "contact": "TaCo2"}, "method": "Our DFT code. The contact is strained by up to 7% to fit the semiconductor's face, in up to eight orientations. For each, the learned potential PET-MAD searches where the two crystals end and how their outer atoms lie. Cells are ranked by its interface energy plus its energy for straining 1 nm of the contact. The lowest four, of those within 0.4 J/m² of the lowest, are relaxed in r²SCAN with PAW at 480 eV. Each alternates semiconductor and contact, with no vacuum and two interfaces, which are searched separately. Unless the face is polar, its barrier is the mean of the two. The electrostatic potential in the semiconductor's middle places the bulk's HSE06 band edges against r²SCAN's Fermi level, and the result is the mean over the cells. A cell's k-mesh is shifted to leave out the zone's centre and its other high-symmetry points, so that r²SCAN's narrow gap holds the Fermi level back less. VASP supplied the edges' small steps from the k-mesh to the true extrema, and the valence edge's rise by spin–orbit coupling.", "check_against_measurements": {"summary": "This method failed its comparison with measurements on such contacts. Against published barriers of 12 compound contacts on Si and Ge, half of them sputtered nitrides and most with one reading, it was 0.30 eV off (root mean square). The difference between two contacts was 0.36 eV off, which is worse than the 0.26 eV of predicting none, and had the right sign in only 7 of 18 pairs that differ by 0.2 eV or more. Three of the nitrides, including the worst miss, had an amorphous layer at the interface, which the calculation lacks, but it fails without them too. SiGe and interface energies are unchecked. So these values are this method's, and aren't known to be a real contact's.", "properties": {}}, "no_result": "1 of its 1 cells gave no result, as their electrons didn't reach self-consistency, their distances or energies were impossible, or their runs were lost.", "run_times": ["structure search with the learned potential PET-MAD, 2 runs (143 to 151 atoms): 860 to 1,262 s each on 16 vCPUs (AMD EPYC)."]}